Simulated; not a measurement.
{"formula": "CaAl2S4", "space_group": "Pnma", "property": "electric field gradients and quadrupole couplings", "method": {"name": "r²SCAN", "program": "dft", "known_error": "In our tests on 74 crystals, 83 quadrupole couplings of various elements lay typically 10% from the measured ones, and within 25% four times in five, though small ones can be far off."}, "notes": ["The gradients are for atoms at rest. Vzz is the tensor's principal value of largest size. A coupling is the size of eQVzz/h, for the isotope's tabulated quadrupole moment Q (Stone, IAEA, INDC(NDS)-0833, 2021). A site's number counts its element's sites in the structure's order.", "The remaining notes are on the crystal's structure and ground state.", "The gap in r²SCAN is typically 20 to 30% too narrow, by our tests."], "caution": "Some of these results are doubtful; see the notes after them.", "values": {"sites": {"Ca": {"Vzz_1e21_V_per_m2": -1.67, "asymmetry": 0.45, "isotope": "43Ca", "quadrupole_coupling_size_MHz": 1.65, "highest_NQR_line_MHz": 0.346}, "Al1": {"Vzz_1e21_V_per_m2": 1.28, "asymmetry": 0.53, "Vzz_axis": "towards a neighbouring S", "isotope": "27Al", "quadrupole_coupling_size_MHz": 4.54, "highest_NQR_line_MHz": 1.3}, "Al2": {"Vzz_1e21_V_per_m2": 1.04, "asymmetry": 0.83, "Vzz_axis": "along a", "isotope": "27Al", "quadrupole_coupling_size_MHz": 3.7, "highest_NQR_line_MHz": 1.01}, "S1": {"Vzz_1e21_V_per_m2": -2.58, "asymmetry": 0.24, "isotope": "33S", "quadrupole_coupling_size_MHz": 4.33, "highest_NQR_line_MHz": 2.18}, "S2": {"Vzz_1e21_V_per_m2": -6.18, "asymmetry": 0.73, "isotope": "33S", "quadrupole_coupling_size_MHz": 10.4, "highest_NQR_line_MHz": 5.63}, "S3": {"Vzz_1e21_V_per_m2": -5.84, "asymmetry": 0.51, "isotope": "33S", "quadrupole_coupling_size_MHz": 9.8, "highest_NQR_line_MHz": 5.11}}}, "structure": {"cell": {"a": 13.52, "b": 7.402, "c": 6.031}, "sites": [["Ca", "4c", 0.2368, 0.25, 0.4981], ["Al", "4a", 0, 0, 0], ["Al", "4c", 0.4261, 0.25, 0.0925], ["S", "4c", 0.0702, 0.25, 0.2132], ["S", "4c", 0.4217, 0.25, 0.7218], ["S", "8d", 0.142, 0.508, 0.7565]], "relaxed_in": "r²SCAN", "starting_structure": "a guess, made by putting other elements into another crystal's structure, and relaxing or resizing it with learned potentials"}, "ground_state": {"method": "r²SCAN", "program": "dft", "energy_above_hull_meV_per_atom": 29, "magnetic_order": "none"}, "notes_on_the_results": {"notes": ["By Löwdin's projections, Al1's p orbital along the axis of Vzz holds 0.54 electrons, and the two across it 0.56 each on average; Al2's p orbital along the axis of Vzz holds 0.52 electrons, and the two across it 0.54 each on average. These counts move charge from anions to cations, so they compare only between sites with like neighbours, and to about 0.03 electron. In our tests an imbalance of under 0.2 electron followed the gradient poorly.", "Where the asymmetry is near 1, Vzz's sign and axis say little.", "The remaining notes are on the crystal's structure and ground state.", "The crystal lies 29 meV per atom above another structure of this formula, one from the Materials Project in space group Fddd."]}, "run_times": {"this_property": ["r²SCAN single point with electric field gradients (28 atoms, 64 k-points): 8 s on 16 vCPUs (AMD EPYC).", "r²SCAN single point (28 atoms, 64 k-points): 14 s on 16 vCPUs (AMD EPYC).", "Together these used 5.9 vCPU-minutes."]}}